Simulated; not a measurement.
{"fragment": "SiH2CH2CHCH2", "formula": "SiC3H7", "face": "IrSi(011)", "about": "Part of a network of reactions for the thermal atomic layer deposition of IrSi on itself. The slab was cut from the crystal at rev-vdW-DF2's lattice (a = 5.556, b = 3.295, c = 6.265 Å), and is 7.4 Å thick, with its lowest 50% of atoms held and Si outermost. In rev-vdW-DF2 it had the lowest surface energy, by only 1 to 3%, of 38 endings of 9 low-index faces that aren't polar, each in its smallest cell, at chemical potentials midway between those of the film's equilibria with its two neighbouring solids. In rev-vdW-DF2's tests of this slab with Cl, CO and an adatom, a finer k-mesh than the energies' moved an energy of adsorption by up to 0.03 eV (1.6%), and more held layers by 0.07 eV (4.1%), where the percentages are of those energies' mean size.", "method": "Plane-wave PAW DFT. rev-vdW-DF2 made the structures and vibrations, from starts that learned potentials proposed, and r²SCAN+rVV10, optB88-vdW and RPBE are single points on those structures. optB88-vdW is close kin to rev-vdW-DF2, so their agreement shows little, and RPBE has no dispersion, so it binds large fragments too weakly. A star marks what is adsorbed. Each fragment is alone in its cell on a clean face, where a film that grows is crowded and rough. Energies are electronic, with no zero-point energy unless they say so. The slab is Ir48Si48, with its lowest 48 atoms held, in a cell of 1.57 nm² by 25 Å, with a dipole correction. Its k-mesh is 2×2 shifted for structures and 2×2 shifted for energies, which are extrapolated from a Gaussian smearing of 0.2 eV. Each energy had a search for lower electronic states. rev-vdW-DF2's also tested for a magnet, and the other methods have spin only where it found one. Free molecules and solids were relaxed in rev-vdW-DF2 too, in cells and meshes of their own, and each method has one cutoff for them and the slab. Atoms count as bonded within 1.22 times the sum of their covalent radii plus 0.1 Å, and hollows of different stacking aren't told apart. Wavenumbers are with the slab held still, so by the reduced mass the stretch of a bond to one of its atoms is too low, by up to about half where that atom is much the lighter.", "search": "The learned potential PET-MAD relaxed 112 starts, which were made by docking it at random sites. It then tried 64 changes to the lowest. Another learned potential relaxed 144 more starts. DFT relaxed 5 of the proposed structures.", "known_errors": ["Against 9 binding energies of H, O and small molecules on Ru, Rh and Ir, derived from measurements, the mean absolute error was 0.33 eV (29% of the mean size) in rev-vdW-DF2, 0.49 (43%) in r²SCAN+rVV10, 0.33 (29%) in optB88-vdW and 0.29 (25%) in RPBE. In rev-vdW-DF2, all of them were too strong. RPBE's error is mostly that of NH₃ and two alkanes, which it binds too weakly or not at all. In rev-vdW-DF2, 7 differences between them of over 0.2 eV (0.61 on average) were 25% off, and 100% had the right sign. So rev-vdW-DF2 missed our pass mark (0.2 eV and 25%, with differences under 50% off and 85% right in sign). Trends between faces are barely tested. No measured case had a halogen, a precursor or a large ligand, or was on Mo or a compound.", "A random 75 early fragments were searched again, about three times as hard and from another seed. In rev-vdW-DF2 that found a state over 0.1 eV lower (3% of a mean formation energy) in 6 of them, by at most 0.8 eV. The larger ones among them had had about 50 to 65 starts on PET-MAD, where later ones have 112."], "first_starts_that_became_something_else_on_PET-MAD": {"SiHCH2CHCH2* + H*": 21, "cyclo[CH(CH2)CH2SiH2]*": 5, "SiCH2CHCH2* + 2 H*": 2, "CH2CHCH2* + SiH2*": 2, "others": 1}, "formation_energy_eV": {"reaction": "3 CH4(g) + SiH4(g) → SiH2CH2CHCH2* + 4.5 H2(g)", "rev-vdW-DF2": 0.59, "r²SCAN+rVV10": 0.46, "optB88-vdW": 0.85, "RPBE": 2.23, "range": "1.77 eV, 171% of their mean size (0.39 eV without RPBE)", "signs": "agree"}, "in_rev-vdW-DF2": {"bonded": "C to 1 Ir; C to 1 Si; Si to 2 Ir; H to 1 Ir", "bonds_to_the_slab_Å": {"C1–Ir(s)": [2.19], "C4–Si(s)": [1.9], "Si9–Ir(s)": [2.36, 2.49], "H10–Ir(s)": [1.73]}, "own_bonds_Å": {"C1–C4": 1.53, "C4–C6": 1.53, "C6–Si9": 1.9, "Si9–H10": 1.78, "Si9–H11": 1.5}, "bader_charge_e": -0.16, "bader_charges_e": {"C1": -0.14, "C4": -0.6, "C6": -0.66, "Si9": 2.18}, "work_function_eV": {"clean": 4.95, "with_it": 4.61}, "d_band_centre_of_the_bonded_atoms_when_clean_eV": -2.12, "largest_move_of_a_slab_atom_Å": 0.31, "poses_and_their_eV_above_it_on_the_structures_mesh": [["C to 1 Ir; C to 1 Si; Si to 2 Ir; H to 1 Ir", 0.0], ["C to 1 Ir; C to 1 Si; Si to 2 Ir; H to 1 Ir", 0.24], ["C to 1 Si; C to 1 Ir and 1 Si; Si to 2 Ir; H to 1 Ir", 0.36], ["C to 1 Ir; C to 1 Si; Si to 1 Ir and 1 Si; H to 1 Si", 0.43], ["C to 1 Si; C to 1 Ir; Si to 2 Ir; H to 1 Ir", 0.46]], "structure_Å": "C1 0.00 0.00 1.39; H2 -0.55 -0.79 1.92; H3 1.07 -0.23 1.44; C4 -0.28 1.42 1.87; H5 -1.23 1.46 2.44; C6 0.87 2.12 2.60; H7 1.28 1.50 3.42; H8 0.51 3.06 3.06; Si9 2.25 2.66 1.41; H10 3.10 1.10 1.36; H11 3.17 3.56 2.16; Ir(s) -0.66 -0.31 -0.67; Si(s) -0.58 2.12 0.13; Ir(s) 1.45 3.24 -0.74; Ir(s) 3.52 1.37 -0.30"}, "run_times": ["a search for a fragment's poses with the learned potential PET-MAD (107 atoms): 618 s on 16 vCPUs (AMD EPYC).", "relaxations with a learned potential, and not DFT (107 atoms): 21 s on one shared H100.", "rev-vdW-DF2 relaxation of a slab, 6 runs (96 to 107 atoms): 55 to 311 s each on 16 vCPUs (AMD EPYC, Intel Xeon).", "rev-vdW-DF2 single point on a slab, with a search for lower electronic states, 3 runs (96 to 107 atoms): 29 to 687 s each on 16 vCPUs (AMD EPYC, Intel Xeon).", "r²SCAN+rVV10 single point on a slab, with a search for lower electronic states, 2 runs (96 to 107 atoms): 116 to 129 s each on 16 vCPUs (AMD EPYC).", "optB88-vdW single point on a slab, with a search for lower electronic states, 2 runs (96 to 107 atoms): 31 to 156 s each on 16 vCPUs (AMD EPYC, Intel Xeon).", "RPBE single point on a slab, with a search for lower electronic states, 2 runs (96 to 107 atoms): 21 to 28 s each on 16 vCPUs (AMD EPYC).", "rev-vdW-DF2 force constants of an adsorbate by finite differences in the DFT code, 2 runs (107 atoms): 415 to 932 s each on 16 vCPUs (AMD EPYC, Intel Xeon)."]}